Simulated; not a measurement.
{"formula": "Li2HgInF8", "space_group": "I-4m2", "property": "effective masses", "method": {"name": "r²SCAN without spin–orbit coupling or phonons, as the bare bands' conductivity masses, averaged over each edge's carriers at 300 K", "program": "The DFT code and BoltzTraP2 26.3.1"}, "notes": ["A carrier's mass is the harmonic mean over directions.", "The distance to the next band is the least at one k-point, among the states within 0.1 eV of the edge.", "Spin–orbit coupling on its heavy atoms can change the masses markedly.", "The moments are held in their order, which a real crystal may have lost at 300 K. Another order, even of nearly the same energy, can halve or double a heavy mass.", "Values are capped at 50 mₑ. A heavier mass is only rough, and the interpolation's noise can make it far too light.", "The remaining notes are on the crystal's structure and ground state.", "r²SCAN can choose the wrong magnetic order, or give one to a crystal that really has none."], "caution": "Some of these results are doubtful; see the notes after them.", "structure": {"cell": {"a": 6.647, "c": 6.893}, "sites": [["Li", "2a", 0, 0, 0], ["Li", "2c", 0, 0.5, 0.25], ["Hg", "2b", 0, 0, 0.5], ["In", "2d", 0, 0.5, 0.75], ["F", "8i", 0.1984, 0, 0.1845], ["F", "8i", 0.3142, 0, 0.5434]], "relaxed_in": "r²SCAN", "starting_structure": "a calculated one from the Alexandria database"}, "values": {"electron_mass_mₑ": 7.8, "electron_masses_by_direction_mₑ": {"in the ab plane": 5.2, "along c": "over 50"}, "electron_density_of_states_mass_mₑ": 19, "effective_density_of_conduction_states_at_300_K_per_cm3": 2e+21, "distance_to_the_next_conduction_band_of_its_spin_eV": 4.08, "hole_mass_mₑ": 4.1, "hole_masses_by_direction_mₑ": {"in the ab plane": 2.8, "along c": 49}, "hole_density_of_states_mass_mₑ": 9.0, "effective_density_of_valence_states_at_300_K_per_cm3": 6.8e+20, "distance_to_the_next_valence_band_of_its_spin_eV": 0.09}, "ground_state": {"method": "r²SCAN", "program": "dft", "energy_above_hull_meV_per_atom": 43, "magnetic_order": "antiferromagnetic"}, "notes_on_the_results": {"notes": ["Electrons: 5.18 mₑ in the ab plane and 2200 along c, with a harmonic mean of 7.76. Their density-of-states mass, with all bands and valleys, is 18.5 mₑ. At the edge's own wavevector, the next band of its spin lies 5.03 eV higher. Among the states within 0.1 eV of the edge, that vertical distance falls to about 4.08 eV.", "The gap of these bands, 0.75 eV, is well under HSE06's, 1.98, so their edges may be other states than the real ones, or have other shapes.", "The magnetic cell is twice as large as the crystal's primitive cell. That folds the bands, so the next band can be the same one, brought from another wavevector.", "The remaining notes are on the crystal's structure and ground state.", "At its size, the gap in r²SCAN is typically 20 to 40% too narrow, by our tests, and can be under half the real one."], "on_the_method": {"known_error": "We have no test on magnets or on bands as narrow as its electrons' and holes', whose masses depend strongly on the functional, and whose real carriers often hop as small polarons."}}, "run_times": {"this_property": ["r²SCAN single point with band energies, 6 runs (24 atoms, 128 k-points, spin-polarised): from 22 s (bands at 1 k-point) to 3.7 min (bands at 320 k-points) on 16 vCPUs, summing to 9.7 min.", "BoltzTraP2, band interpolation and Boltzmann transport (24 atoms, 16 bands, 520 irreducible k-points): 7 s on 4 vCPUs (AMD EPYC).", "Together these used 2.6 vCPU-hours."]}}